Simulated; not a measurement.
{"formula": "Nb2NiSi2", "space_group": "C2/m", "property": "plasma frequency and Fermi velocity", "method": {"name": "r²SCAN", "program": "The DFT code and BoltzTraP2 26.3.1", "known_error": "In our tests on 28 metals, its plasma frequencies missed the measured ones by 13% in the median and were mostly too high, most of all in the magnets Fe and FeSn, at 1.7 and 2.6 times the measured."}, "notes": ["BoltzTraP2 interpolated the bands from 9606 irreducible k-points. The sums over the Fermi surface are at 300 K, without spin–orbit coupling. The plasma frequency is Drude's, unscreened. All electrons are taken to have one mean free path λ, which isn't calculated. Correlations that make electrons heavier are left out."], "caution": "The crystal's structure or ground state is in some doubt; see the notes after the results.", "values": {"plasma_frequency_eV": 2.1, "rms_fermi_velocity_1e5_m_per_s": 3.94, "resistivity_times_mean_free_path_1e-16_ohm_m2": 45.2, "lowest_plasma_frequency_eV": 2.01, "highest_plasma_frequency_eV": 2.21, "resistivity_times_mean_free_path_along_best_axis_1e-16_ohm_m2": 42.9, "resistivity_times_mean_free_path_along_worst_axis_1e-16_ohm_m2": 50.2}, "structure": {"cell": {"a": 9.553, "b": 3.685, "c": 9.131, "beta": 118.12}, "sites": [["Nb", "4i", 0.0145, 0, 0.1779], ["Nb", "4i", 0.1933, 0, 0.6035], ["Ni", "4i", 0.2894, 0, 0.1506], ["Si", "4i", 0.3543, 0, 0.9372], ["Si", "4i", 0.4772, 0, 0.6156]], "relaxed_in": "r²SCAN", "starting_structure": "a calculated one from the Open Quantum Materials Database"}, "ground_state": {"method": "r²SCAN", "program": "dft", "energy_above_hull_meV_per_atom": 25, "magnetic_order": "none"}, "notes_on_the_results": {"notes": ["The plasma frequency is 2.21 eV at 15° from c, 2.08 along b and 2.01 at 15° from the normal to the bc plane, with a root mean square of 2.10. On their own k-mesh, these sums have 0.15 states per eV and atom at the Fermi level.", "The resistivity times λ is 42.9 × 10⁻¹⁶ Ω m² at 5° from c, 43.3 along b and 50.2 at 5° from the normal to the bc plane, with a harmonic mean of 45.2.", "The remaining notes are on the crystal's structure and ground state.", "The crystal lies 25 meV per atom above another structure of this formula, one from Alexandria in space group Immm."]}, "run_times": {"this_property": ["r²SCAN single point with band energies, 17 runs (10 atoms, 384 k-points): from 10 s (bands at 404 k-points) to 25 s (bands at 1,372 k-points) on 16 vCPUs, summing to 4.9 min.", "BoltzTraP2, band interpolation and Boltzmann transport, 3 runs (10 atoms, 7 bands): from 2 s (148 irreducible k-points) to 7 s (1,130 irreducible k-points) on 4 vCPUs (AMD EPYC), summing to 12 s.", "BoltzTraP2, band interpolation and Boltzmann transport, 2 runs (10 atoms, 7 bands): 22 s (3,466 irreducible k-points) and 3.8 min (9,606 irreducible k-points) on 32 vCPUs (AMD EPYC).", "Together these used 3.6 vCPU-hours."]}}